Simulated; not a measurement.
{"formula": "CaIn2P2", "space_group": "R-3m", "property": "effective masses", "method": {"name": "r²SCAN+rVV10 without spin–orbit coupling or phonons, as the bare bands' conductivity masses, averaged over each edge's carriers at 300 K", "program": "The DFT code and BoltzTraP2 26.3.1", "known_error": "In our tests against HSE06 with spin–orbit coupling, r²SCAN's mean masses were 8% off for the electrons of 12 semiconductors and 13% off for the holes of nine, which were mostly too light."}, "notes": ["A carrier's mass is the harmonic mean over directions.", "The distance to the next band is the least at one k-point, among the states within 0.1 eV of the edge.", "Coordinates of k are in the reciprocal axes of the conventional cell."], "caution": "The crystal's structure or ground state is in some doubt; see the notes after the results.", "values": {"electron_mass_mₑ": 0.28, "electron_masses_by_direction_mₑ": {"in the ab plane": 0.36, "along c": 0.2}, "electron_density_of_states_mass_mₑ": 0.59, "effective_density_of_conduction_states_at_300_K_per_cm3": 1.1e+19, "conduction_bottom_at": "zone-boundary point k = (0.5, 0, 0.5)", "distance_to_the_next_conduction_band_eV": 0.35, "hole_mass_mₑ": 0.22, "hole_masses_by_direction_mₑ": {"in the ab plane": 0.84, "along c": 0.09}, "hole_density_of_states_mass_mₑ": 0.4, "effective_density_of_valence_states_at_300_K_per_cm3": 6.4e+18, "valence_top_at": "zone-boundary point k = (0, 0, 1.5)", "distance_to_the_next_valence_band_eV": 0.94}, "structure": {"cell": {"a": 4.037, "c": 26.088}, "sites": [["Ca", "3a", 0, 0, 0], ["In", "6c", 0, 0, 0.4468], ["P", "6c", 0, 0, 0.265]], "relaxed_in": "r²SCAN+rVV10", "starting_structure": "a calculated one from the Alexandria database"}, "ground_state": {"method": "r²SCAN+rVV10", "program": "dft", "energy_above_hull_meV_per_atom": 0, "magnetic_order": "none"}, "notes_on_the_results": {"notes": ["The remaining notes are on the crystal's structure and ground state.", "At its size, the gap in r²SCAN+rVV10 is typically 20 to 40% too narrow, by our tests, and can be under half the real one."]}, "run_times": {"this_property": ["r²SCAN+rVV10 single point with band energies, 2 runs (5 atoms, 242 k-points): 11 s (bands at 50 k-points) and 12 s (bands at 157 k-points) on 4 vCPUs (AMD EPYC).", "r²SCAN+rVV10 single point with band energies, 4 runs (5 atoms, 242 k-points): from 7 s (bands at 257 k-points) to 11 s (bands at 320 k-points) on 16 vCPUs (AMD EPYC), summing to 34 s.", "BoltzTraP2, band interpolation and Boltzmann transport (5 atoms, 3 bands, 683 irreducible k-points): 26 s on 4 vCPUs (Intel Xeon).", "Together these used 12 vCPU-minutes."]}}